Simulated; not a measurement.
{"formula": "Ni12CuAl3", "space_group": "P4/mmm", "property": "magnetic ground state among collinear orders", "method": {"name": "r²SCAN", "program": "dft", "known_error": "On metals of V to Ni other than oxides and halides in our tests, it told rightly whether a magnet has a net moment or is an antiferromagnet in 82 of 96, made strong magnets' net moments 14% too large on average, and gave moments to 13 of 22 that have no magnetic order. Its competing phases and elements may have used any of our builds. Put on one zero, their energies agreed within 0.13 meV per atom in nine of ten, but about one magnetic run in fifty ended in another state."}, "notes": ["The moments are spins alone, and a site's is that within a sphere whose radius is about 0.4 of its atom's shortest bond.", "A label such as Ni1 counts that element's sites, in the structure's order.", "Moments that are too large can reverse the polarisation's sign, as they do in iron.", "In our tests r²SCAN made most magnetic metals' net moments too large, a few by over half. A weak moment can be several times too large, and even a large one may not be real."], "caution": "Some of these results are doubtful; see the notes after them.", "structure": {"cell": {"a": 3.517, "c": 14.103}, "sites": [["Ni", "1a", 0, 0, 0], ["Ni", "1b", 0, 0, 0.5], ["Ni", "2g", 0, 0, 0.2492], ["Ni", "4i", 0, 0.5, 0.1237], ["Ni", "4i", 0, 0.5, 0.3744], ["Cu", "1c", 0.5, 0.5, 0], ["Al", "1d", 0.5, 0.5, 0.5], ["Al", "2h", 0.5, 0.5, 0.2488]], "relaxed_in": "r²SCAN", "starting_structure": "a calculated one from the Alexandria database"}, "values": {"magnetic_order": "ferromagnetic", "kind_of_order_is_decided_in_this_method": true, "net_moment_μB_per_formula_unit": 4.75, "magnetisation_T": 0.32, "site_moments_μB": {"Ni1": 0.59, "Ni2": 0.37, "Ni3": 0.42, "Ni4": 0.53, "Ni5": 0.37, "Cu": 0.07, "Al1": -0.03, "Al2": -0.03}, "spin_polarisation_at_fermi_level_percent": -61, "list_of_orders": [{"order": "parallel spins", "energy_meV_per_magnetic_atom": 0}, {"order": "no moments", "energy_meV_per_magnetic_atom": 38}]}, "ground_state": {"method": "r²SCAN", "program": "dft", "energy_above_hull_meV_per_atom": 20}, "notes_on_the_results": {"notes": ["By their coarse meshes of k-points, the list's energies can be several meV off.", "The polarisation is averaged over about 0.1 eV, and is negative since it favours the minority spin.", "This is the lowest state found from 13 collinear starts. The list's distances and energies, per Ni, are from rougher runs with fewer k-points, on the structure relaxed from parallel spins. With the full k-points, and relaxed only where that promised a gain, the best other state lies 38 meV per Ni higher."]}}